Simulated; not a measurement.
{"formula": "Ba2Cu2O3", "space_group": "C2/m", "property": "Seebeck coefficient against doping and temperature", "of": {"carriers": "holes"}, "method": {"name": "Boltzmann equation at a constant relaxation time, on r²SCAN's bands with spin–orbit coupling", "program": "The DFT code and BoltzTraP2 26.3.1"}, "notes": ["BoltzTraP2 interpolated the bands from 257 k-points that symmetry leaves distinct, and misses further points near the edges by about 1 meV.", "Each mass is that of one parabolic band with as many holes and the same conductivity or Seebeck coefficient.", "The values without an axis are for grains of all orientations side by side. In so low a symmetry the axes are the conductivity's principal ones, which are found anew at each doping and temperature.", "While one sign of carrier conducts, the coefficient depends on how the relaxation time changes with energy, and not on its length. The second set of values has scattering in proportion to the density of states, which in doped crystals missed measurements by more, nearly always falling short, and sometimes had the wrong sign.", "Doping only moves the Fermi level in the static crystal's bands, which is crude at 10²¹ per cm³. Phonon drag and polarons are left out, and whether the crystal can be so doped or so heated isn't calculated.", "The remaining notes are on the crystal's structure and ground state.", "r²SCAN binds monovalent Cu in oxides too weakly against divalent Cu and the metal, by about 0.1 eV for each Cu atom in our test against measurement. So it makes Cu₂O unstable against CuO and Cu, though the real one is stable.", "r²SCAN puts Cu's and Ag's filled d levels too high, so such a compound's gap is typically 0.8 to 1.5 eV too narrow, and can close."], "caution": "Some of these results are doubtful; see the notes after them.", "values": {"net_doping_per_cm3": [1e+18, 1e+19, 1e+20, 1e+21], "seebeck_coefficient_microvolt_per_K": {"300 K": [808, 609, 412, 220], "600 K": [863, 665, 466, 268], "900 K": [878, 680, 481, 281]}, "seebeck_coefficient_with_scattering_by_density_of_states_microvolt_per_K": {"300 K": [736, 537, 342, 168], "600 K": [845, 647, 449, 256], "900 K": [877, 679, 480, 283]}, "seebeck_coefficient_by_axis_microvolt_per_K": {"best conducting": {"300 K": [799, 601, 403, 213], "600 K": [860, 662, 463, 265], "900 K": [877, 679, 480, 280]}, "second": {"300 K": [834, 636, 438, 242], "600 K": [878, 679, 481, 281], "900 K": [887, 688, 490, 289]}, "third": {"300 K": [807, 609, 411, 213], "600 K": [848, 649, 451, 251], "900 K": [863, 665, 467, 266]}}, "conductivity_over_relaxation_time_1e18_per_ohm_m_s": {"300 K": [0.004, 0.04, 0.4, 3.8], "600 K": [0.003, 0.03, 0.3, 2.9], "900 K": [0.0024, 0.024, 0.24, 2.3]}, "conductivity_over_relaxation_time_by_axis_1e18_per_ohm_m_s": {"best conducting": {"300 K": [0.0081, 0.081, 0.8, 7.4], "600 K": [0.0057, 0.057, 0.57, 5.5], "900 K": [0.0046, 0.045, 0.45, 4.4]}, "second": {"300 K": [0.0027, 0.027, 0.27, 2.6], "600 K": [0.0023, 0.023, 0.23, 2.3], "900 K": [0.002, 0.02, 0.2, 1.9]}, "third": {"300 K": [0.0014, 0.014, 0.14, 1.3], "600 K": [0.00096, 0.0096, 0.095, 0.91], "900 K": [0.00072, 0.0072, 0.071, 0.69]}}, "fermi_level_below_the_valence_band_top_eV": {"300 K": [-0.18, -0.12, -0.06, 0.01], "600 K": [-0.42, -0.3, -0.18, -0.06], "900 K": [-0.67, -0.49, -0.31, -0.13]}, "conductivity_mass_in_electron_masses": {"300 K": [7.0, 7.0, 7.0, 7.5], "600 K": [9.4, 9.4, 9.4, 9.7], "900 K": [12, 12, 12, 12]}, "seebeck_mass_in_electron_masses": {"300 K": [11, 11, 11, 11], "600 K": [8.8, 8.8, 8.7, 8.5], "900 K": [6.6, 6.6, 6.5, 6.3]}, "highest_power_factor_over_relaxation_time_1e10_W_per_m_K2_s": {"300 K": 18, "600 K": 21, "900 K": 19}, "doping_at_that_power_factor_per_cm3": {"300 K": 1e+21, "600 K": 1e+21, "900 K": 1e+21}, "seebeck_coefficient_at_that_power_factor_microvolt_per_K": {"300 K": 220, "600 K": 268, "900 K": 281}, "gap_of_these_bands_eV": 2.13}, "structure": {"cell": {"a": 13.34, "b": 4.073, "c": 5.584, "beta": 103.07}, "sites": [["Ba", "4i", 0.3659, 0, 0.7061], ["Cu", "4i", 0.0839, 0, 0.7866], ["O", "2a", 0, 0, 0], ["O", "4i", 0.17, 0, 0.59]], "relaxed_in": "r²SCAN", "starting_structure": "a calculated one from the Alexandria database"}, "ground_state": {"method": "r²SCAN", "program": "dft", "energy_above_hull_meV_per_atom": 41, "magnetic_order": "none"}, "notes_on_the_results": {"notes": ["The holes are so heavy that they may hop rather than move in bands, which the calculation assumes.", "The bands have a gap of 2.13 eV, against a gap of 2.17 eV without spin–orbit coupling.", "Within 0.3 eV of their top, the valence bands have maxima at the zone-boundary point k = (1, 0, −0.5) (one valley), at the zone-boundary point k = (0.5, 0.5, 0) (2 valleys, 0.03 eV lower), at the zone-boundary point k = (0.5, 0.5, 0) (one valley, 0.09 eV lower) and at the zone-boundary point k = (1, 0, −0.5) (one valley, 0.10 eV lower). Here k is in the reciprocal axes of the conventional cell. Valleys with a barrier of under 15 meV between them count as one.", "The highest power factor is sought among the dopings of 10¹⁷ to 10²¹ per cm³ that give the coefficient the carriers' own sign, and leave the Fermi level within 0.5 eV of the gap. At 300, 600 and 900 K it is still rising at one of those limits."], "on_the_method": {"known_error": "In our only tests with gaps over 1 eV in r²SCAN, on three oxides and TiCoSb, whose gaps reach 2.2 eV, it fell short of all 14 measured coefficients, typically by a third."}}, "run_times": {"this_property": ["r²SCAN+SOC single point with band energies, 3 runs (7 atoms, 72 k-points): from 8 s (bands at 36 k-points) to 20 s (bands at 181 k-points) on 16 vCPUs (AMD EPYC), summing to 42 s.", "BoltzTraP2, band interpolation and Boltzmann transport (7 atoms, 8 bands, 257 irreducible k-points): 6 s on 4 vCPUs (Intel Xeon).", "BoltzTraP2, band interpolation and search for valleys (7 atoms, 8 bands, 257 irreducible k-points): 3 s on 4 vCPUs (Intel Xeon).", "Together these used 12 vCPU-minutes."]}}